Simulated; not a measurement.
{"formula": "C2H3CuN4", "space_group": "P2_1/c", "property": "infrared spectrum", "method": {"name": "r²SCAN+rVV10, from the harmonic vibrations at Γ and the Born charges, with the response to a field in r²SCAN", "program": "dft", "known_error": "In our tests of r²SCAN on 200 measured infrared and Raman lines of 41 crystals, half of the frequencies were within 1.6% and nine in ten within 7%, soft ones worst, but no intensity was compared with a measurement."}, "notes": ["By symmetry, the optical modes are 30Ag + 30Bg, seen in Raman spectra alone; and 29Au + 28Bu, seen in infrared spectra alone.", "Only a few kinds of bond are examined in naming a mode's motion, so it may also stretch others.", "The lines are at their harmonic, transverse frequencies. Stability away from Γ wasn't calculated. Intensities are areas, averaged over directions and for a mole of the formula as it's written. A relative one has the largest as 100, and is null where symmetry forbids the line. Brackets give the direction of the field that is absorbed. Only the main shares of the kinetic energy are given.", "Harmonic stretches of bonds to H lie several per cent above the real ones.", "The remaining notes are on the crystal's structure and ground state.", "The gap in r²SCAN+rVV10 is typically 20 to 30% too narrow, by our tests."], "caution": "Some of these results are doubtful; see the notes after them.", "values": {"infrared_active_lines": 57, "strongest_line_cm-1": 814, "its_intensity_km_per_mol": 250, "total_intensity_km_per_mol": 2242, "highest_polar_longitudinal_frequency_cm-1": 3562, "lines": [{"frequency_cm-1": 49, "symmetry": "Au (∥ b)", "relative_intensity": 0, "raman_active": false, "kinetic_energy": "Cu 66%, N 30%"}, {"frequency_cm-1": 56, "symmetry": "Bg", "relative_intensity": null, "raman_active": true, "kinetic_energy": "N 47%, Cu 26%, C 24%", "motion": "shifts C₂H₃N₄ groups"}, {"frequency_cm-1": 61, "symmetry": "Ag", "relative_intensity": null, "raman_active": true, "kinetic_energy": "N 43%, Cu 34%, C 20%", "motion": "shifts C₂H₃N₄ groups"}, {"frequency_cm-1": 75, "symmetry": "Ag", "relative_intensity": null, "raman_active": true, "kinetic_energy": "N 55%, Cu 24%, C 20%", "motion": "shifts C₂H₃N₄ groups"}, {"frequency_cm-1": 86, "symmetry": "Bg", "relative_intensity": null, "raman_active": true, "kinetic_energy": "Cu 50%, N 42%"}, {"frequency_cm-1": 91, "symmetry": "Ag", "relative_intensity": null, "raman_active": true, "kinetic_energy": "Cu 67%, N 24%"}, {"frequency_cm-1": 96, "symmetry": "Au (∥ b)", "relative_intensity": 0, "raman_active": false, "kinetic_energy": "N 57%, C 22%, Cu 17%", "motion": "shifts C₂H₃N₄ groups"}, {"frequency_cm-1": 110, "symmetry": "Ag", "relative_intensity": null, "raman_active": true, "kinetic_energy": "Cu 49%, N 41%"}, {"frequency_cm-1": 119, "symmetry": "Bu (⊥ b)", "relative_intensity": 0, "raman_active": false, "kinetic_energy": "N 55%, Cu 31%"}, {"frequency_cm-1": 126, "symmetry": "Bg", "relative_intensity": null, "raman_active": true, "kinetic_energy": "Cu 65%, N 24%"}, {"frequency_cm-1": 127, "symmetry": "Au (∥ b)", "relative_intensity": 1, "raman_active": false, "kinetic_energy": "N 57%, C 26%", "motion": "turns C₂H₃N₄ groups"}, {"frequency_cm-1": 147, "symmetry": "Bg", "relative_intensity": null, "raman_active": true, "kinetic_energy": "N 83%", "motion": "turns C₂H₃N₄ groups"}, {"frequency_cm-1": 152, "symmetry": "Au (∥ b)", "relative_intensity": 0, "raman_active": false, "kinetic_energy": "N 41%, Cu 39%, C 17%", "motion": "shifts C₂H₃N₄ groups"}, {"frequency_cm-1": 156, "symmetry": "Bu (⊥ b)", "relative_intensity": 0, "raman_active": false, "kinetic_energy": "N 47%, Cu 38%"}, {"frequency_cm-1": 157, "symmetry": "Ag", "relative_intensity": null, "raman_active": true, "kinetic_energy": "N 61%, Cu 29%", "motion": "turns C₂H₃N₄ groups"}, {"frequency_cm-1": 160, "symmetry": "Bg", "relative_intensity": null, "raman_active": true, "kinetic_energy": "N 70%", "motion": "turns C₂H₃N₄ groups"}, {"frequency_cm-1": 168, "symmetry": "Bu (⊥ b)", "relative_intensity": 2, "raman_active": false, "kinetic_energy": "N 56%, Cu 20%, C 15%", "motion": "turns C₂H₃N₄ groups"}, {"frequency_cm-1": 171, "symmetry": "Ag", "relative_intensity": null, "raman_active": true, "kinetic_energy": "N 58%, C 29%", "motion": "turns C₂H₃N₄ groups"}, {"frequency_cm-1": 183, "symmetry": "Bu (⊥ b)", "relative_intensity": 1, "raman_active": false, "kinetic_energy": "N 57%, Cu 30%"}, {"frequency_cm-1": 186, "symmetry": "Bg", "relative_intensity": null, "raman_active": true, "kinetic_energy": "N 40%, Cu 35%, C 16%", "motion": "turns C₂H₃N₄ groups"}, {"frequency_cm-1": 187, "symmetry": "Au (∥ b)", "relative_intensity": 0, "raman_active": false, "kinetic_energy": "N 54%, Cu 23%", "motion": "turns C₂H₃N₄ groups"}, {"frequency_cm-1": 199, "symmetry": "Bu (⊥ b)", "relative_intensity": 2, "raman_active": false, "kinetic_energy": "N 52%, C 20%", "motion": "turns C₂H₃N₄ groups"}, {"frequency_cm-1": 203, "symmetry": "Ag", "relative_intensity": null, "raman_active": true, "kinetic_energy": "N 62%, Cu 17%", "motion": "turns C₂H₃N₄ groups"}, {"frequency_cm-1": 213, "symmetry": "Bg", "relative_intensity": null, "raman_active": true, "kinetic_energy": "Cu 78%"}, {"frequency_cm-1": 224, "symmetry": "Ag", "relative_intensity": null, "raman_active": true, "kinetic_energy": "Cu 50%, N 36%"}, {"frequency_cm-1": 227, "symmetry": "Bu (⊥ b)", "relative_intensity": 4, "raman_active": false, "kinetic_energy": "Cu 49%, N 36%"}, {"frequency_cm-1": 230, "symmetry": "Au (∥ b)", "relative_intensity": 0, "raman_active": false, "kinetic_energy": "N 65%, Cu 24%", "motion": "turns C₂H₃N₄ groups"}, {"frequency_cm-1": 231, "symmetry": "Au (∥ b)", "relative_intensity": 2, "raman_active": false, "kinetic_energy": "Cu 57%, N 34%"}, {"frequency_cm-1": 246, "symmetry": "Bg", "relative_intensity": null, "raman_active": true, "kinetic_energy": "N 42%, Cu 37%, C 19%", "motion": "shifts C₂H₃N₄ groups"}, {"frequency_cm-1": 312, "symmetry": "Bg", "relative_intensity": null, "raman_active": true, "kinetic_energy": "N 61%, C 33%", "motion": "shifts C₂H₃N₄ groups"}, {"frequency_cm-1": 323, "symmetry": "Bu (⊥ b)", "relative_intensity": 0, "raman_active": false, "kinetic_energy": "N 43%, Cu 27%, C 25%"}, {"frequency_cm-1": 326, "symmetry": "Au (∥ b)", "relative_intensity": 0, "raman_active": false, "kinetic_energy": "N 47%, C 26%, Cu 22%"}, {"frequency_cm-1": 334, "symmetry": "Ag", "relative_intensity": null, "raman_active": true, "kinetic_energy": "H 48%, N 28%"}, {"frequency_cm-1": 356, "symmetry": "Bg", "relative_intensity": null, "raman_active": true, "kinetic_energy": "H 69%, N 25%", "motion": "bends C₂H₃N₄ groups"}, {"frequency_cm-1": 358, "symmetry": "Ag", "relative_intensity": null, "raman_active": true, "kinetic_energy": "N 39%, H 31%, C 18%"}, {"frequency_cm-1": 361, "symmetry": "Bu (⊥ b)", "relative_intensity": 14, "raman_active": false, "kinetic_energy": "N 53%, C 26%, H 20%", "motion": "bends C₂H₃N₄ groups"}, {"frequency_cm-1": 374, "symmetry": "Au (∥ b)", "relative_intensity": 0, "raman_active": false, "kinetic_energy": "N 47%, H 32%, C 20%", "motion": "bends C₂H₃N₄ groups"}, {"frequency_cm-1": 384, "symmetry": "Bu (⊥ b)", "relative_intensity": 42, "raman_active": false, "kinetic_energy": "H 79%", "motion": "bends C₂H₃N₄ groups"}, {"frequency_cm-1": 385, "symmetry": "Bg", "relative_intensity": null, "raman_active": true, "kinetic_energy": "N 46%, H 30%, C 24%", "motion": "bends C₂H₃N₄ groups"}, {"frequency_cm-1": 391, "symmetry": "Au (∥ b)", "relative_intensity": 22, "raman_active": false, "kinetic_energy": "H 65%, N 22%", "motion": "bends C₂H₃N₄ groups"}, {"frequency_cm-1": 400, "symmetry": "Ag", "relative_intensity": null, "raman_active": true, "kinetic_energy": "N 45%, H 29%, C 24%", "motion": "bends C₂H₃N₄ groups"}, {"frequency_cm-1": 472, "symmetry": "Bg", "relative_intensity": null, "raman_active": true, "kinetic_energy": "N 57%, C 22%, H 21%", "motion": "bends C₂H₃N₄ groups"}, {"frequency_cm-1": 482, "symmetry": "Ag", "relative_intensity": null, "raman_active": true, "kinetic_energy": "N 55%, C 22%, H 20%", "motion": "bends C₂H₃N₄ groups"}, {"frequency_cm-1": 488, "symmetry": "Au (∥ b)", "relative_intensity": 1, "raman_active": false, "kinetic_energy": "N 54%, H 24%, C 21%", "motion": "bends C₂H₃N₄ groups"}, {"frequency_cm-1": 490, "symmetry": "Bu (⊥ b)", "relative_intensity": 5, "raman_active": false, "kinetic_energy": "N 55%, H 24%, C 20%", "motion": "bends C₂H₃N₄ groups"}, {"frequency_cm-1": 666, "symmetry": "Bu (⊥ b)", "relative_intensity": 8, "raman_active": false, "kinetic_energy": "N 65%, C 24%", "motion": "bends C₂H₃N₄ groups"}, {"frequency_cm-1": 667, "symmetry": "Au (∥ b)", "relative_intensity": 0, "raman_active": false, "kinetic_energy": "N 63%, C 27%", "motion": "bends C₂H₃N₄ groups"}, {"frequency_cm-1": 668, "symmetry": "Ag", "relative_intensity": null, "raman_active": true, "kinetic_energy": "N 65%, C 26%", "motion": "bends C₂H₃N₄ groups"}, {"frequency_cm-1": 675, "symmetry": "Bg", "relative_intensity": null, "raman_active": true, "kinetic_energy": "N 64%, C 26%", "motion": "bends C₂H₃N₄ groups"}, {"frequency_cm-1": 711, "symmetry": "Au (∥ b)", "relative_intensity": 96, "raman_active": false, "kinetic_energy": "N 41%, H 33%, C 26%", "motion": "bends C₂H₃N₄ groups"}, {"frequency_cm-1": 722, "symmetry": "Bu (⊥ b)", "relative_intensity": 7, "raman_active": false, "kinetic_energy": "N 38%, C 35%, H 27%", "motion": "bends C₂H₃N₄ groups"}, {"frequency_cm-1": 730, "symmetry": "Ag", "relative_intensity": null, "raman_active": true, "kinetic_energy": "N 44%, C 37%, H 19%", "motion": "bends C₂H₃N₄ groups"}, {"frequency_cm-1": 733, "symmetry": "Bg", "relative_intensity": null, "raman_active": true, "kinetic_energy": "C 54%, N 36%", "motion": "bends C₂H₃N₄ groups"}, {"frequency_cm-1": 738, "symmetry": "Au (∥ b)", "relative_intensity": 10, "raman_active": false, "kinetic_energy": "N 63%, C 31%", "motion": "bends C₂H₃N₄ groups"}, {"frequency_cm-1": 738, "symmetry": "Bu (⊥ b)", "relative_intensity": 9, "raman_active": false, "kinetic_energy": "N 67%, C 26%", "motion": "bends C₂H₃N₄ groups"}, {"frequency_cm-1": 742, "symmetry": "Ag", "relative_intensity": null, "raman_active": true, "kinetic_energy": "N 64%, C 29%", "motion": "bends C₂H₃N₄ groups"}, {"frequency_cm-1": 749, "symmetry": "Bg", "relative_intensity": null, "raman_active": true, "kinetic_energy": "N 73%, C 16%", "motion": "bends C₂H₃N₄ groups"}, {"frequency_cm-1": 814, "symmetry": "Au (∥ b)", "relative_intensity": 100, "raman_active": false, "kinetic_energy": "H 48%, N 28%, C 24%", "motion": "bends C₂H₃N₄ groups"}, {"frequency_cm-1": 819, "symmetry": "Bu (⊥ b)", "relative_intensity": 41, "raman_active": false, "kinetic_energy": "H 53%, N 25%, C 22%", "motion": "bends C₂H₃N₄ groups"}, {"frequency_cm-1": 842, "symmetry": "Ag", "relative_intensity": null, "raman_active": true, "kinetic_energy": "H 65%, N 21%", "motion": "bends C₂H₃N₄ groups"}, {"frequency_cm-1": 855, "symmetry": "Bg", "relative_intensity": null, "raman_active": true, "kinetic_energy": "H 70%, N 18%", "motion": "bends C₂H₃N₄ groups"}, {"frequency_cm-1": 873, "symmetry": "Au (∥ b)", "relative_intensity": 9, "raman_active": false, "kinetic_energy": "H 79%, C 20%", "motion": "bends C₂H₃N₄ groups"}, {"frequency_cm-1": 874, "symmetry": "Bu (⊥ b)", "relative_intensity": 8, "raman_active": false, "kinetic_energy": "H 79%, C 19%", "motion": "bends C₂H₃N₄ groups"}, {"frequency_cm-1": 874, "symmetry": "Ag", "relative_intensity": null, "raman_active": true, "kinetic_energy": "H 78%, C 20%", "motion": "bends C₂H₃N₄ groups"}, {"frequency_cm-1": 876, "symmetry": "Bg", "relative_intensity": null, "raman_active": true, "kinetic_energy": "H 80%, C 19%", "motion": "bends C₂H₃N₄ groups"}, {"frequency_cm-1": 1022, "symmetry": "Bg", "relative_intensity": null, "raman_active": true, "kinetic_energy": "N 62%, C 31%", "motion": "bends C₂H₃N₄ groups"}, {"frequency_cm-1": 1022, "symmetry": "Ag", "relative_intensity": null, "raman_active": true, "kinetic_energy": "N 60%, C 32%", "motion": "bends C₂H₃N₄ groups"}, {"frequency_cm-1": 1024, "symmetry": "Bu (⊥ b)", "relative_intensity": 0, "raman_active": false, "kinetic_energy": "N 67%, C 30%", "motion": "bends C₂H₃N₄ groups"}, {"frequency_cm-1": 1024, "symmetry": "Au (∥ b)", "relative_intensity": 0, "raman_active": false, "kinetic_energy": "N 59%, C 33%", "motion": "bends C₂H₃N₄ groups"}, {"frequency_cm-1": 1032, "symmetry": "Ag", "relative_intensity": null, "raman_active": true, "kinetic_energy": "N 77%, H 22%", "motion": "stretches N–N"}, {"frequency_cm-1": 1040, "symmetry": "Bu (⊥ b)", "relative_intensity": 9, "raman_active": false, "kinetic_energy": "N 76%, H 19%", "motion": "stretches N–N"}, {"frequency_cm-1": 1042, "symmetry": "Bg", "relative_intensity": null, "raman_active": true, "kinetic_energy": "N 88%", "motion": "stretches N–N"}, {"frequency_cm-1": 1043, "symmetry": "Au (∥ b)", "relative_intensity": 2, "raman_active": false, "kinetic_energy": "N 84%, H 15%", "motion": "stretches N–N"}, {"frequency_cm-1": 1085, "symmetry": "Bg", "relative_intensity": null, "raman_active": true, "kinetic_energy": "N 82%", "motion": "stretches C–N"}, {"frequency_cm-1": 1088, "symmetry": "Au (∥ b)", "relative_intensity": 0, "raman_active": false, "kinetic_energy": "N 84%", "motion": "stretches C–N"}, {"frequency_cm-1": 1090, "symmetry": "Bu (⊥ b)", "relative_intensity": 6, "raman_active": false, "kinetic_energy": "N 87%", "motion": "stretches Cu–N"}, {"frequency_cm-1": 1090, "symmetry": "Ag", "relative_intensity": null, "raman_active": true, "kinetic_energy": "N 87%", "motion": "stretches Cu–N"}, {"frequency_cm-1": 1141, "symmetry": "Ag", "relative_intensity": null, "raman_active": true, "kinetic_energy": "N 51%, H 46%", "motion": "bends C₂H₃N₄ groups"}, {"frequency_cm-1": 1142, "symmetry": "Bg", "relative_intensity": null, "raman_active": true, "kinetic_energy": "H 56%, N 42%", "motion": "bends C₂H₃N₄ groups"}, {"frequency_cm-1": 1153, "symmetry": "Au (∥ b)", "relative_intensity": 5, "raman_active": false, "kinetic_energy": "H 49%, N 47%", "motion": "bends C₂H₃N₄ groups"}, {"frequency_cm-1": 1155, "symmetry": "Bu (⊥ b)", "relative_intensity": 8, "raman_active": false, "kinetic_energy": "H 52%, N 44%", "motion": "bends C₂H₃N₄ groups"}, {"frequency_cm-1": 1226, "symmetry": "Bg", "relative_intensity": null, "raman_active": true, "kinetic_energy": "H 53%, N 36%", "motion": "bends C₂H₃N₄ groups"}, {"frequency_cm-1": 1229, "symmetry": "Ag", "relative_intensity": null, "raman_active": true, "kinetic_energy": "H 49%, N 38%"}, {"frequency_cm-1": 1232, "symmetry": "Bu (⊥ b)", "relative_intensity": 2, "raman_active": false, "kinetic_energy": "H 53%, N 35%", "motion": "bends C₂H₃N₄ groups"}, {"frequency_cm-1": 1232, "symmetry": "Au (∥ b)", "relative_intensity": 56, "raman_active": false, "kinetic_energy": "H 49%, N 39%"}, {"frequency_cm-1": 1291, "symmetry": "Bu (⊥ b)", "relative_intensity": 7, "raman_active": false, "kinetic_energy": "N 43%, C 42%, H 16%", "motion": "stretches C–N"}, {"frequency_cm-1": 1294, "symmetry": "Bg", "relative_intensity": null, "raman_active": true, "kinetic_energy": "N 44%, C 42%", "motion": "stretches C–N"}, {"frequency_cm-1": 1294, "symmetry": "Ag", "relative_intensity": null, "raman_active": true, "kinetic_energy": "N 43%, C 40%, H 17%", "motion": "stretches C–N"}, {"frequency_cm-1": 1294, "symmetry": "Au (∥ b)", "relative_intensity": 2, "raman_active": false, "kinetic_energy": "N 42%, C 39%, H 19%", "motion": "stretches C–N"}, {"frequency_cm-1": 1430, "symmetry": "Bg", "relative_intensity": null, "raman_active": true, "kinetic_energy": "C 51%, N 35%", "motion": "stretches C–N antisymmetrically"}, {"frequency_cm-1": 1432, "symmetry": "Ag", "relative_intensity": null, "raman_active": true, "kinetic_energy": "C 51%, N 32%, H 17%", "motion": "stretches C–N antisymmetrically"}, {"frequency_cm-1": 1441, "symmetry": "Au (∥ b)", "relative_intensity": 6, "raman_active": false, "kinetic_energy": "C 50%, N 34%, H 16%", "motion": "stretches C–N antisymmetrically"}, {"frequency_cm-1": 1441, "symmetry": "Bu (⊥ b)", "relative_intensity": 1, "raman_active": false, "kinetic_energy": "C 50%, N 36%", "motion": "stretches C–N antisymmetrically"}, {"frequency_cm-1": 1503, "symmetry": "Ag", "relative_intensity": null, "raman_active": true, "kinetic_energy": "C 60%, H 24%, N 16%", "motion": "stretches C–N"}, {"frequency_cm-1": 1511, "symmetry": "Bu (⊥ b)", "relative_intensity": 26, "raman_active": false, "kinetic_energy": "C 58%, H 27%, N 15%", "motion": "stretches C–N"}, {"frequency_cm-1": 1513, "symmetry": "Au (∥ b)", "relative_intensity": 20, "raman_active": false, "kinetic_energy": "C 63%, H 20%, N 17%", "motion": "stretches C–N"}, {"frequency_cm-1": 1516, "symmetry": "Bg", "relative_intensity": null, "raman_active": true, "kinetic_energy": "C 60%, H 25%", "motion": "stretches C–N"}, {"frequency_cm-1": 1554, "symmetry": "Ag", "relative_intensity": null, "raman_active": true, "kinetic_energy": "C 54%, H 26%, N 20%", "motion": "stretches C–N antisymmetrically"}, {"frequency_cm-1": 1556, "symmetry": "Bu (⊥ b)", "relative_intensity": 5, "raman_active": false, "kinetic_energy": "C 58%, N 22%, H 20%", "motion": "stretches C–N antisymmetrically"}, {"frequency_cm-1": 1557, "symmetry": "Au (∥ b)", "relative_intensity": 52, "raman_active": false, "kinetic_energy": "C 52%, H 29%, N 19%", "motion": "stretches C–N antisymmetrically"}, {"frequency_cm-1": 1565, "symmetry": "Bg", "relative_intensity": null, "raman_active": true, "kinetic_energy": "C 48%, H 32%, N 19%", "motion": "stretches C–N antisymmetrically"}, {"frequency_cm-1": 1612, "symmetry": "Au (∥ b)", "relative_intensity": 60, "raman_active": false, "kinetic_energy": "H 61%, C 21%, N 19%", "motion": "bends C₂H₃N₄ groups"}, {"frequency_cm-1": 1615, "symmetry": "Bu (⊥ b)", "relative_intensity": 62, "raman_active": false, "kinetic_energy": "H 63%, C 19%, N 18%", "motion": "bends C₂H₃N₄ groups"}, {"frequency_cm-1": 1629, "symmetry": "Bg", "relative_intensity": null, "raman_active": true, "kinetic_energy": "H 52%, C 27%, N 21%"}, {"frequency_cm-1": 1630, "symmetry": "Ag", "relative_intensity": null, "raman_active": true, "kinetic_energy": "H 57%, C 23%, N 20%", "motion": "bends C₂H₃N₄ groups"}, {"frequency_cm-1": 3224, "symmetry": "Au (∥ b)", "relative_intensity": 0, "raman_active": false, "kinetic_energy": "H 91%", "motion": "stretches C–H"}, {"frequency_cm-1": 3224, "symmetry": "Bu (⊥ b)", "relative_intensity": 5, "raman_active": false, "kinetic_energy": "H 91%", "motion": "stretches C–H"}, {"frequency_cm-1": 3224, "symmetry": "Ag", "relative_intensity": null, "raman_active": true, "kinetic_energy": "H 91%", "motion": "stretches C–H"}, {"frequency_cm-1": 3224, "symmetry": "Bg", "relative_intensity": null, "raman_active": true, "kinetic_energy": "H 91%", "motion": "stretches C–H"}, {"frequency_cm-1": 3453, "symmetry": "Au (∥ b)", "relative_intensity": 43, "raman_active": false, "kinetic_energy": "H 96%", "motion": "stretches N–H symmetrically"}, {"frequency_cm-1": 3453, "symmetry": "Ag", "relative_intensity": null, "raman_active": true, "kinetic_energy": "H 96%", "motion": "stretches N–H symmetrically"}, {"frequency_cm-1": 3456, "symmetry": "Bu (⊥ b)", "relative_intensity": 37, "raman_active": false, "kinetic_energy": "H 96%", "motion": "stretches N–H symmetrically"}, {"frequency_cm-1": 3458, "symmetry": "Bg", "relative_intensity": null, "raman_active": true, "kinetic_energy": "H 96%", "motion": "stretches N–H symmetrically"}, {"frequency_cm-1": 3558, "symmetry": "Ag", "relative_intensity": null, "raman_active": true, "kinetic_energy": "H 92%", "motion": "stretches N–H antisymmetrically"}, {"frequency_cm-1": 3558, "symmetry": "Bg", "relative_intensity": null, "raman_active": true, "kinetic_energy": "H 91%", "motion": "stretches N–H antisymmetrically"}, {"frequency_cm-1": 3558, "symmetry": "Bu (⊥ b)", "relative_intensity": 76, "raman_active": false, "kinetic_energy": "H 91%", "motion": "stretches N–H antisymmetrically"}, {"frequency_cm-1": 3559, "symmetry": "Au (∥ b)", "relative_intensity": 20, "raman_active": false, "kinetic_energy": "H 92%", "motion": "stretches N–H antisymmetrically"}]}, "structure": {"cell": {"a": 3.427, "b": 10.279, "c": 10.35, "beta": 97.38}, "sites": [["Cu", "4e", 0.1331, 0.1153, 0.3918], ["C", "4e", 0.0484, 0.1209, 0.7762], ["C", "4e", 0.2535, 0.2462, 0.1451], ["N", "4e", 0.0335, 0.0582, 0.6642], ["N", "4e", 0.1651, 0.1457, 0.5772], ["N", "4e", 0.1814, 0.2445, 0.7701], ["N", "4e", 0.3865, 0.134, 0.0929], ["H", "4e", 0.0371, 0.5771, 0.6368], ["H", "4e", 0.472, 0.6529, 0.4853], ["H", "4e", 0.4399, 0.5819, 0.3387]], "relaxed_in": "r²SCAN+rVV10", "starting_structure": "a measured one from the Crystallography Open Database"}, "ground_state": {"method": "r²SCAN+rVV10", "program": "dft", "energy_above_hull_meV_per_atom": 147, "magnetic_order": "none"}, "notes_on_the_results": {"notes": ["The second strongest line, at 711 cm⁻¹, is 96% as strong as the strongest, so a small error could make them change places.", "The Born charges, as means over directions and each element's atoms, are 0.56 for Cu, 0.62 for C, −0.69 for N and 0.31 for H. A line's dipole needn't follow from the mean Born charges, since their principal values run from −0.17 to 1.86 for C, from −1.80 to −0.11 for N and from 0.10 to 0.70 for H.", "The remaining notes are on the crystal's structure and ground state.", "Its volume ends 7% smaller than in the measured structure from which it began. The calculation leaves out thermal and zero-point expansion."]}, "run_times": {"this_property": ["r²SCAN+rVV10 finite-difference Γ-point phonons with their ground state (40 atoms, 48 k-points): 6.2 min on 16 vCPUs (AMD EPYC).", "r²SCAN DFPT permittivity and Born charges with their ground state (40 atoms, 48 k-points, further k-points of its own for the field's response): 17 s on 16 vCPUs (AMD EPYC).", "Together these used 1.7 vCPU-hours."]}}